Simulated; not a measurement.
{"formula": "TaV4Ru5", "space_group": "P4/mmm", "property": "orbital make-up of the electronic states", "method": {"name": "r²SCAN, with Löwdin's projections of the states", "program": "our DFT code", "known_error": "In our tests on 61 crystals, our DFT code and VASP agreed within 0.05 eV on a centre and 1 point on a share nine times in ten, but another choice of orbitals often changes a share by 10 to 60% of itself, and typically moves a centre by 0.1 eV, or by 0.3 for an early metal's d and 0.7 for a metal's p."}, "notes": ["Our DFT code projects the states on free atoms' orbitals, made orthogonal by Löwdin's method, and our own script averages over energy, so counts and shares are approximate.", "A shell's centre is the mean energy of the middle 80% of its filled states, over all its element's atoms, and its marks are the means around their 10% and 90% points. Its count includes its share of the bonds, so a formally empty shell has one too.", "Energies are from the Fermi level, and states are counted down to −12 eV, or −17 for Ta 5d and V 3d. A shell may have gaps between its marks, so its centre is a mean and needn't be a level. Weight in a distant band can pull a mark far out, and the centre too.", "Densities of states are of both spins, and are converged to about 5%, except beside narrow peaks and in dips. Those at the Fermi level are averaged over about 0.1 eV, so beside a steep edge they take in its tail.", "The rest of the states lies in shells that aren't named, such as most elements' outer s, or in no orbital, as between the atoms. Most metals' empty p shells aren't projected on, so their neighbours' counts and shares take in part of that weight.", "These states are calculated without spin–orbit coupling, which would split Ta 5d.", "The remaining notes are on the crystal's structure and ground state.", "r²SCAN can give a metal moments that are too large, or that the real one lacks, and can choose the wrong order."], "caution": "The crystal's structure or ground state is in some doubt; see the notes after the results.", "values": {"filled_shells": {"Ta 5d": {"electrons_per_atom": 3.9, "centre_eV": -2.44, "lower_mark_eV": -4.9, "upper_mark_eV": -0.4}, "V 3d": {"electrons_per_atom": 3.8, "centre_eV": -2.91, "lower_mark_eV": -5.1, "upper_mark_eV": -0.5}, "Ru 4d": {"electrons_per_atom": 7.3, "centre_eV": -3.49, "lower_mark_eV": -5.2, "upper_mark_eV": -1.5}}, "states_at_the_fermi_level_per_eV_per_atom": 0.91, "mean_states_per_eV_per_atom_in_ranges_from_the_fermi_level": {"−1.5 to 0 eV": 0.58, "−0.3 to 0 eV": 0.77, "0 to 0.3 eV": 1.16, "0 to 1.5 eV": 1.66}, "shares_at_the_fermi_level_percent": {"V 3d": 58, "Ru 4d": 29, "Ta 5d": 6, "the rest": 7}, "states_at_the_fermi_level_per_eV_per_atom_of_its_element": {"Ta 5d": 0.58, "V 3d": 1.31, "Ru 4d": 0.53}}, "structure": {"cell": {"a": 2.953, "c": 15.914}, "sites": [["Ta", "1a", 0, 0, 0], ["V", "2g", 0, 0, 0.2095], ["V", "2g", 0, 0, 0.4039], ["Ru", "1d", 0.5, 0.5, 0.5], ["Ru", "2h", 0.5, 0.5, 0.1244], ["Ru", "2h", 0.5, 0.5, 0.3103]], "relaxed_in": "r²SCAN", "starting_structure": "a calculated one from the Alexandria database"}, "ground_state": {"method": "r²SCAN", "program": "our DFT code", "energy_above_hull_meV_per_atom": 46, "magnetic_order": "ferromagnetic", "kind_of_order_is_decided_in_this_method": false}, "notes_on_the_results": {"notes": ["Within 1.5 eV of the Fermi level the density of states, per eV and atom and averaged over about 0.1 eV, is highest (1.96) at +0.85 eV. Within 1.5 eV of the Fermi level it is lowest (0.35) at −0.90 eV.", "The remaining notes are on the crystal's structure and ground state.", "The magnetic order is undecided, since the lowest states are too close to rank with confidence."]}, "run_times": {"this_property": ["Our DFT code, r²SCAN single point with density of states (10 atoms, 432 k-points, 2,420-point k-mesh for the density of states, spin-polarised): 45 s on 16 vCPUs (AMD EPYC)."]}}